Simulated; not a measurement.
{"formula": "Sr2Pt4AuSb3", "space_group": "P-4m2", "property": "electric field gradients and quadrupole couplings", "method": {"name": "r²SCAN", "program": "dft", "known_error": "These runs use's own PAW data, which differ from the ground state's."}, "notes": ["The gradients are for atoms at rest. Vzz is the tensor's principal value of largest size. A coupling is the size of eQVzz/h, for the isotope's tabulated quadrupole moment Q (Stone, IAEA, INDC(NDS)-0833, 2021). A site's number counts its element's sites in the structure's order.", "Spin–orbit coupling is left out, which can move the gradients at and beside Pt, Au and Sb. In our tests it moved some heavy elements' by next to nothing, and Bi's in Bi₂Se₃ by over half."], "structure": {"cell": {"a": 4.68, "c": 10.419}, "sites": [["Sr", "2g", 0, 0.5, 0.2539], ["Pt", "1a", 0, 0, 0], ["Pt", "1b", 0.5, 0.5, 0], ["Pt", "2g", 0, 0.5, 0.6269], ["Au", "1c", 0.5, 0.5, 0.5], ["Sb", "1d", 0, 0, 0.5], ["Sb", "2g", 0, 0.5, 0.8743]], "relaxed_in": "r²SCAN", "starting_structure": "a calculated one from the Alexandria database"}, "values": {"sites": {"Sr": {"Vzz_1e21_V_per_m2": 0.43, "asymmetry": 0.8, "isotope": "87Sr", "quadrupole_coupling_size_MHz": 3.16, "highest_NQR_line_MHz": 0.498}, "Pt1": {"Vzz_1e21_V_per_m2": 3.27, "asymmetry": 0.0}, "Pt2": {"Vzz_1e21_V_per_m2": 3.2, "asymmetry": 0.0}, "Pt3": {"Vzz_1e21_V_per_m2": 8.74, "asymmetry": 0.11}, "Au": {"Vzz_1e21_V_per_m2": 9.38, "asymmetry": 0.0, "Vzz_axis": "along c", "isotope": "197Au", "quadrupole_coupling_size_MHz": 124, "highest_NQR_line_MHz": 62.0}, "Sb1": {"Vzz_1e21_V_per_m2": -7.48, "asymmetry": 0.0, "isotope": "121Sb", "quadrupole_coupling_size_MHz": 98.3, "highest_NQR_line_MHz": 29.5}, "Sb2": {"Vzz_1e21_V_per_m2": -2.93, "asymmetry": 0.03, "isotope": "121Sb", "quadrupole_coupling_size_MHz": 38.4, "highest_NQR_line_MHz": 11.5}}}, "ground_state": {"method": "r²SCAN", "program": "dft", "energy_above_hull_meV_per_atom": 1, "magnetic_order": "none"}, "notes_on_the_results": {"notes": ["By Löwdin's projections in the DFT code, Au's d orbitals hold 9.72 electrons, and dxy + dx²−y² − (dxz + dyz)/2 − dz² is −0.02, with z along the axis of Vzz. These counts move charge from anions to cations, so they compare only between sites with like neighbours, and to about 0.03 electron. A positive imbalance makes Vzz more positive, but uneven p orbitals, which aren't counted, often outweigh it.", "The gradient at Pt1, Pt2 and Pt3 is what is left of large parts that cancel.", "The gradient at Au is less sure than the known error says. Those of linear gold(I) were 11 to 38% too small, and those of square-planar gold(III) up to 1.9 mm/s off, most of all where the measured one is near zero.", "At Sr, Pt1, Pt2, Pt3, Sb1 and Sb2, a coarser mesh of k-points may change the gradient by up to a quarter, or by 0.04 × 10²¹ V/m² where it is small.", "We haven't compared a gradient at Pt1, Pt2 and Pt3 with measurement, so the known error doesn't cover it."]}, "run_times": {"this_property": ["r²SCAN single point with electric field gradients (10 atoms, 1,690 k-points): 97 s on 4 vCPUs (Intel Xeon).", "r²SCAN single point with electric field gradients on a coarser k-mesh as a check (10 atoms, 784 k-points): 71 s on 4 vCPUs (Intel Xeon).", "r²SCAN single point (10 atoms, 384 k-points): 42 s on 4 vCPUs (AMD EPYC).", "Together these used 14 vCPU-minutes."]}}